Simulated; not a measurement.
{"formula": "La5V3O7S6", "space_group": "Pmmn", "property": "lattice thermal conductivity", "of": {"temperature_K": 300}, "method": {"name": "harmonic phonons by finite displacements in r²SCAN", "program": "The DFT code for the forces and phonopy 4.13 for the interpolation, with our own scripts for the force constants and sums"}, "notes": ["The electrons are smeared by 0.15 eV, which weakens any anomaly that comes from the Fermi surface.", "The k-points can move a metal's low modes far: in our tests a denser mesh raised one by half in one metal, and made a large imaginary one real in another.", "The spectrum is that of this magnetic state, and weak moments that the real metal lacks could hide an instability.", "r²SCAN can invent an imaginary mode in a magnetic metal: in our test it gave a stable ferromagnet (hcp Co) a large one, in two programs.", "Wavevectors q are in the reciprocal axes of the conventional cell.", "The remaining notes are on the crystal's structure and ground state.", "Without a U, r²SCAN can turn an insulating oxide or halide with moments into a metal.", "r²SCAN can give a metal moments that are too large, or that the real one lacks, and can choose the wrong order."], "caution": "Some of these results are doubtful; see the notes after them.", "structure": {"origin_choice": 2, "cell": {"a": 3.808, "b": 17.972, "c": 10.257}, "sites": [["La", "2a", 0.25, 0.25, 0.2316], ["La", "4e", 0.25, 0.0866, 0.5865], ["La", "4e", 0.25, 0.6344, 0.0287], ["V", "2b", 0.25, 0.75, 0.3127], ["V", "4e", 0.25, 0.0565, 0.2488], ["O", "2b", 0.25, 0.75, 0.902], ["O", "4e", 0.25, 0.1269, 0.1114], ["O", "4e", 0.25, 0.5028, 0.3957], ["O", "4e", 0.25, 0.6506, 0.2892], ["S", "2a", 0.25, 0.25, 0.5403], ["S", "2a", 0.25, 0.25, 0.8581], ["S", "4e", 0.25, 0.013, 0.8505], ["S", "4e", 0.25, 0.6299, 0.6464]], "relaxed_in": "r²SCAN", "starting_structure": "a calculated one from the Open Quantum Materials Database"}, "values": {"conductivity_W_per_m_K": null}, "ground_state": {"method": "r²SCAN", "program": "dft", "energy_above_hull_meV_per_atom": 0, "magnetic_order": "ferromagnetic", "kind_of_order_is_decided_in_this_method": false}, "notes_on_the_results": {"notes": ["No conductivity was calculated, since the Boltzmann equation needs every phonon to be real.", "Harmonic force constants are symmetric, but those from this crystal's frozen waves depart from that by up to 3.4 eV/Å², where under 0.01 is usual. So the waves' forces are unsound, perhaps because the electrons didn't keep one state as the atoms moved, and they don't show whether the crystal would distort. None of the spectrum's numbers counts as a value.", "The imaginary modes weren't calculated again with more k-points, although too few can make one where the bands are steep.", "There are imaginary modes at 8 of the 8 wavevectors that were calculated. The lowest calculated mode is 696i cm⁻¹ at q = (0, 0, 1/2). It has 46% of its kinetic energy on S, 28% on O and 26% on V, and moves the atoms mostly along a.", "The remaining notes are on the crystal's structure and ground state.", "The magnetic order is undecided, since the lowest states are too close to rank with confidence.", "The ground state's Fermi level lies about 0.2 eV above a gap of about 0.8 eV, with 2 electrons between them for every 42 atoms."], "on_the_method": {"known_error": "This calculation's forces are unsound, so the errors that the method had in our tests don't apply to it."}}, "run_times": {"this_property": ["r²SCAN single point, 172 runs (spin-polarised): from 62 s (42 atoms, 64 k-points) to 31 min (84 atoms, 32 k-points) on 16 vCPUs, summing to 43 h.", "phonopy, phonon spectrum and thermal properties from given force constants (42 atoms): 3 s on 4 vCPUs (AMD EPYC).", "phonopy, phonon density of states from given force constants (42 atoms): 2 s on 4 vCPUs (AMD EPYC).", "Together these used 684 vCPU-hours."]}}